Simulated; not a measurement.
{"formula": "Cu3Au", "space_group": "Pm-3m", "property": "sound and Debye temperature", "units": {"Debye temperature": "K", "longitudinal speed of sound": "km/s", "transverse speed of sound": "km/s"}, "notes": ["The starting structure is a measured one from the Crystallography Open Database, with 4 atoms in the primitive cell.", "A method without structure_from relaxed the crystal itself. Its time sums all of its runs on this crystal, with any search of magnetic orders. A method with structure_from starts from that ground state, whose runs its time leaves out, and so does one with relaxed_again_from, which then relaxes the crystal by its own method. Runs on elements and free atoms, which many crystals share, are mostly left out too. Machines differ, so like runs' times can differ severalfold. K-points are counted before symmetry."], "caution": "Some of these results are doubtful; see the notes after them.", "calculated": {"the local density approximation": [{"method": "LDA, from the elastic constants", "program": "our DFT code", "structure_from": "LDA", "calculation": "Christoffel's equation for sound", "values": {"longitudinal speed of sound": 4.58, "transverse speed of sound": 2.17, "Debye temperature": 310}, "vCPU_hours": 0.11, "longest_run": "Our DFT code, LDA relaxation in a fixed cell for the elastic constants (4 atoms, 20×20×20 k-mesh, 1 step): 16 s on 16 vCPUs (Intel Xeon)"}], "GGAs": [{"method": "AM05, from the elastic constants", "program": "VASP 6.6.1", "structure_from": "AM05", "calculation": "Christoffel's equation for sound", "values": {"longitudinal speed of sound": 4.42, "transverse speed of sound": 2.14, "Debye temperature": 303}}, {"method": "BLYP, from the elastic constants", "program": "our DFT code", "structure_from": "BLYP", "calculation": "Christoffel's equation for sound", "values": {"longitudinal speed of sound": 3.69, "transverse speed of sound": 1.62, "Debye temperature": 222}, "vCPU_hours": 0.093, "longest_run": "Our DFT code, BLYP relaxation in a fixed cell for the elastic constants (4 atoms, 19×19×19 k-mesh, 1 step): 12 s on 16 vCPUs (AMD EPYC)"}, {"method": "PBE, from the elastic constants", "program": "our DFT code", "structure_from": "PBE", "calculation": "Christoffel's equation for sound", "values": {"longitudinal speed of sound": 4.13, "transverse speed of sound": 1.96, "Debye temperature": 273}, "vCPU_hours": 0.076, "longest_run": "Our DFT code, PBE relaxation in a fixed cell for the elastic constants (4 atoms, 20×20×20 k-mesh, 1 step): 9 s on 16 vCPUs (AMD EPYC)"}, {"method": "PBEsol, from the elastic constants", "program": "our DFT code", "structure_from": "PBEsol", "calculation": "Christoffel's equation for sound", "values": {"longitudinal speed of sound": 4.43, "transverse speed of sound": 2.12, "Debye temperature": 300}, "vCPU_hours": 0.098, "longest_run": "Our DFT code, PBEsol relaxation in a fixed cell for the elastic constants (4 atoms, 20×20×20 k-mesh, 1 step): 12 s on 16 vCPUs (AMD EPYC)"}, {"method": "revPBE, from the elastic constants", "program": "our DFT code", "structure_from": "revPBE", "calculation": "Christoffel's equation for sound", "values": {"longitudinal speed of sound": 4.0, "transverse speed of sound": 1.91, "Debye temperature": 263}, "vCPU_hours": 0.071, "longest_run": "Our DFT code, revPBE relaxation in a fixed cell for the elastic constants (4 atoms, 19×19×19 k-mesh, 1 step): 8 s on 16 vCPUs (AMD EPYC)"}, {"method": "RPBE, from the elastic constants", "program": "our DFT code", "structure_from": "RPBE", "calculation": "Christoffel's equation for sound", "values": {"longitudinal speed of sound": 3.94, "transverse speed of sound": 1.88, "Debye temperature": 259}, "vCPU_hours": 0.076, "longest_run": "Our DFT code, RPBE relaxation in a fixed cell for the elastic constants (4 atoms, 19×19×19 k-mesh, 1 step): 10 s on 16 vCPUs (AMD EPYC)"}], "GGAs with dispersion forces": [{"method": "BEEF-vdW, from the elastic constants", "program": "VASP 6.6.1", "structure_from": "BEEF-vdW", "calculation": "Christoffel's equation for sound", "values": {"longitudinal speed of sound": 3.9, "transverse speed of sound": 1.85, "Debye temperature": 254}}, {"method": "optB86b-vdW, from the elastic constants", "program": "VASP 6.6.1", "structure_from": "optB86b-vdW", "calculation": "Christoffel's equation for sound", "values": {"longitudinal speed of sound": 4.23, "transverse speed of sound": 2.0, "Debye temperature": 280}}, {"method": "optB88-vdW, from the elastic constants", "program": "VASP 6.6.1", "structure_from": "optB88-vdW", "calculation": "Christoffel's equation for sound", "values": {"longitudinal speed of sound": 4.06, "transverse speed of sound": 1.88, "Debye temperature": 261}}, {"method": "PBE+D3, from the elastic constants", "program": "our DFT code", "structure_from": "PBE+D3", "calculation": "Christoffel's equation for sound", "values": {"longitudinal speed of sound": 4.41, "transverse speed of sound": 2.14, "Debye temperature": 302}, "vCPU_hours": 0.093, "longest_run": "Our DFT code, PBE+D3 relaxation in a fixed cell for the elastic constants (4 atoms, 20×20×20 k-mesh, 1 step): 13 s on 16 vCPUs (Intel Xeon)"}, {"method": "rev-vdW-DF2, from the elastic constants", "program": "VASP 6.6.1", "structure_from": "rev-vdW-DF2", "calculation": "Christoffel's equation for sound", "values": {"longitudinal speed of sound": 4.17, "transverse speed of sound": 1.97, "Debye temperature": 275}}, {"method": "revPBE+D3, from the elastic constants", "program": "our DFT code", "structure_from": "revPBE+D3", "calculation": "Christoffel's equation for sound", "values": {"longitudinal speed of sound": 4.55, "transverse speed of sound": 2.26, "Debye temperature": 321}, "vCPU_hours": 0.08, "longest_run": "Our DFT code, revPBE+D3 relaxation in a fixed cell for the elastic constants (4 atoms, 20×20×20 k-mesh, 1 step): 10 s on 16 vCPUs (AMD EPYC)"}, {"method": "rVV10, from the elastic constants", "program": "VASP 6.6.1", "structure_from": "rVV10", "calculation": "Christoffel's equation for sound", "values": {"longitudinal speed of sound": 4.07, "transverse speed of sound": 1.9, "Debye temperature": 263}}, {"method": "vdW-DF-cx, from the elastic constants", "program": "VASP 6.6.1", "structure_from": "vdW-DF-cx", "calculation": "Christoffel's equation for sound", "values": {"longitudinal speed of sound": 4.34, "transverse speed of sound": 2.08, "Debye temperature": 293}}, {"method": "vdW-DF2, from the elastic constants", "program": "VASP 6.6.1", "structure_from": "vdW-DF2", "calculation": "Christoffel's equation for sound", "values": {"longitudinal speed of sound": 3.46, "transverse speed of sound": 1.48, "Debye temperature": 200}}, {"method": "vdW-DF3-opt2, from the elastic constants", "program": "VASP 6.6.1", "structure_from": "vdW-DF3-opt2", "calculation": "Christoffel's equation for sound", "values": {"longitudinal speed of sound": 4.2, "transverse speed of sound": 1.98, "Debye temperature": 278}}], "meta-GGAs": [{"method": "LAK, from the elastic constants", "program": "VASP 6.6.1", "structure_from": "LAK", "calculation": "Christoffel's equation for sound", "values": {"longitudinal speed of sound": 4.06, "transverse speed of sound": 1.92, "Debye temperature": 264}}, {"method": "MS2, from the elastic constants", "program": "VASP 6.6.1", "structure_from": "MS2", "calculation": "Christoffel's equation for sound", "values": {"longitudinal speed of sound": 4.43, "transverse speed of sound": 2.15, "Debye temperature": 304}}, {"method": "OFR2, from the elastic constants", "program": "VASP 6.6.1", "structure_from": "OFR2", "calculation": "Christoffel's equation for sound", "values": {"longitudinal speed of sound": 4.32, "transverse speed of sound": 2.05, "Debye temperature": 290}}, {"method": "revTPSS, from the elastic constants", "program": "VASP 6.6.1", "structure_from": "revTPSS", "calculation": "Christoffel's equation for sound", "values": {"longitudinal speed of sound": 4.51, "transverse speed of sound": 2.2, "Debye temperature": 310}}, {"method": "r²SCAN+D3, from the elastic constants", "program": "our DFT code", "structure_from": "r²SCAN+D3", "calculation": "Christoffel's equation for sound", "values": {"longitudinal speed of sound": 4.44, "transverse speed of sound": 2.13, "Debye temperature": 301}, "vCPU_hours": 0.16, "longest_run": "Our DFT code, r²SCAN+D3 relaxation in a fixed cell for the elastic constants (4 atoms, 20×20×20 k-mesh, 1 step): 19 s on 16 vCPUs (AMD EPYC)"}, {"method": "r²SCAN+D4, from the elastic constants", "program": "our DFT code", "structure_from": "r²SCAN+D4", "calculation": "Christoffel's equation for sound", "values": {"longitudinal speed of sound": 4.39, "transverse speed of sound": 2.09, "Debye temperature": 295}, "vCPU_hours": 0.32, "longest_run": "Our DFT code, r²SCAN+D4 relaxation in a fixed cell for the elastic constants (4 atoms, 20×20×20 k-mesh, 1 step): 34 s on 16 vCPUs (AMD EPYC)"}, {"method": "r²SCAN+rVV10, from the elastic constants", "program": "our DFT code", "structure_from": "r²SCAN+rVV10", "calculation": "Christoffel's equation for sound", "values": {"longitudinal speed of sound": 4.42, "transverse speed of sound": 2.1, "Debye temperature": 297}, "vCPU_hours": 0.18, "longest_run": "Our DFT code, r²SCAN+rVV10 relaxation in a fixed cell for the elastic constants (4 atoms, 20×20×20 k-mesh, 1 step): 22 s on 16 vCPUs (AMD EPYC)"}, {"method": "r²SCAN, from the elastic constants", "program": "our DFT code", "structure_from": "r²SCAN", "calculation": "Christoffel's equation for sound", "values": {"longitudinal speed of sound": 4.31, "transverse speed of sound": 2.04, "Debye temperature": 287}, "vCPU_hours": 0.22, "longest_run": "Our DFT code, r²SCAN relaxation in a fixed cell for the elastic constants (4 atoms, 20×20×20 k-mesh, 1 step): 31 s on 16 vCPUs (AMD EPYC)"}, {"method": "r²SCAN, from the elastic constants", "program": "VASP 6.6.1", "structure_from": "r²SCAN", "calculation": "Christoffel's equation for sound", "values": {"longitudinal speed of sound": 4.3, "transverse speed of sound": 2.04, "Debye temperature": 287}}, {"method": "SCAN, from the elastic constants", "program": "VASP 6.6.1", "structure_from": "SCAN", "calculation": "Christoffel's equation for sound", "values": {"longitudinal speed of sound": 4.35, "transverse speed of sound": 2.09, "Debye temperature": 296}}], "hybrid functionals": [{"method": "HSE06+D3, from the polycrystal's moduli", "program": "our DFT code", "structure_from": "HSE06+D3", "calculation": "small strains in HSE06", "notes": ["Our DFT code strained the relaxed crystal in HSE06+D3. Its stresses are corrected for a coarse k-mesh by runs of r²SCAN+rVV10."], "caution": "Some of these results are doubtful; see the notes after them.", "values": {"Debye temperature": 304}, "vCPU_hours": 1.4, "longest_run": "Our DFT code, HSE06+D3 single point for the elastic constants (4 atoms, 686 k-points): 97 s on 16 vCPUs (Intel Xeon)", "notes_on_the_results": {"notes": ["With 686 k-points on the coarse mesh in place of 500, the bulk and shear moduli are 169 and 63.7 GPa, and single strains' stiffnesses move by up to 30%."]}}, {"method": "HSE06, from the polycrystal's moduli", "program": "our DFT code", "structure_from": "HSE06", "calculation": "small strains in HSE06", "notes": ["Our DFT code strained the relaxed crystal in HSE06. Its stresses are corrected for a coarse k-mesh by runs of r²SCAN."], "caution": "Some of these results are doubtful; see the notes after them.", "values": {"Debye temperature": 266}, "vCPU_hours": 1.5, "longest_run": "Our DFT code, HSE06 single point for the elastic constants (4 atoms, 686 k-points): 91 s on 16 vCPUs (AMD EPYC)", "notes_on_the_results": {"notes": ["With 686 k-points on the coarse mesh in place of 500, the bulk and shear moduli are 135 and 47.7 GPa, and single strains' stiffnesses move by up to 32%."]}}, {"method": "HSEsol, from the polycrystal's moduli", "program": "our DFT code", "structure_from": "HSEsol", "calculation": "small strains in a hybrid", "notes": ["Our DFT code strained the relaxed crystal in HSEsol. Its stresses are corrected for a coarse k-mesh by runs of r²SCAN.", "Those differ slightly, which adds to the error of any difference between the runs, and can by itself fail a check."], "caution": "Some of these results are doubtful; see the notes after them.", "values": {"Debye temperature": 283}, "vCPU_hours": 1.5, "longest_run": "Our DFT code, HSEsol single point for the elastic constants (4 atoms, 686 k-points): 70 s on 16 vCPUs (Intel Xeon)", "notes_on_the_results": {"notes": ["With 686 k-points on the coarse mesh in place of 500, the bulk and shear moduli are 156 and 55.0 GPa, and single strains' stiffnesses move by up to 32%."]}}, {"method": "r²SCANh, from the polycrystal's moduli", "program": "our DFT code", "structure_from": "r²SCANh", "calculation": "small strains in a hybrid", "notes": ["Our DFT code strained the relaxed crystal in r²SCANh. Its stresses are corrected for a coarse k-mesh by runs of r²SCAN.", "With unscreened exchange a metal's shear constants may be further off.", "Those differ slightly, which adds to the error of any difference between the runs, and can by itself fail a check."], "caution": "Some of these results are doubtful; see the notes after them.", "values": {"Debye temperature": 282}, "vCPU_hours": 2.1, "longest_run": "Our DFT code, r²SCANh relaxation in a fixed cell for the elastic constants (4 atoms, 500 k-points, 1 step): 2.1 min on 16 vCPUs (AMD EPYC)", "notes_on_the_results": {"notes": ["With 686 k-points on the coarse mesh in place of 500, the bulk and shear moduli are 156 and 52.1 GPa, and single strains' stiffnesses move by up to 22%."]}}]}, "without_a_value": [{"methods": ["small strains in a hybrid, on PBE0 in our DFT code"], "why": "It ran, and gave no value of this that we count. Its report says: There are no reliable elastic constants in PBE0. The stiffness against some strain depends too strongly on the k-mesh."}, {"methods": ["small strains in a hybrid, on B3LYP in our DFT code"], "why": "It ran, and gave no value of this that we count. Its report says: There are no reliable elastic constants in B3LYP. The stiffness against some strain depends too strongly on the k-mesh."}, {"methods": ["small strains in a hybrid, on r²SCAN0 in our DFT code"], "why": "It ran, and gave no value of this that we count. Its report says: There are no reliable elastic constants in r²SCAN0. The stiffness against some strain depends too strongly on the k-mesh."}], "notes_on_the_results": {"notes_on_several_methods": [{"methods": ["HSE06+D3, from the polycrystal's moduli", "HSE06, from the polycrystal's moduli", "HSEsol, from the polycrystal's moduli", "r²SCANh, from the polycrystal's moduli"], "note": "r²SCAN has next to no gap there, so that correction is rough."}]}}